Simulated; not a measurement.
{"series": "Adsorption of water and the alcohols, ROH, on bare α-Al₂O₃(0001), beyond DFT", "what_changes": "the group R", "about": "These values are gathered from the members' own records, and the series may have further members that aren't given here. A pair of members is compared in the methods that have both. The methods disagree on it if two put it in opposite orders, each by more than any stated margin, and it's otherwise too close to tell if one is within that margin. Signs are counted likewise. A percentage is null where the mean size is within the margin. Agreement between methods doesn't show that they're right.", "quantities": [{"quantity": "adsorption energy, in eV", "methods_and_checks": ["Plane-wave PAW DFT, with one adsorbate in a periodic slab's cell. A learned potential proposed the poses, r²SCAN+rVV10 relaxed the best, and the other functionals took its lowest structure, which they relaxed again on metals and left as it was elsewhere, so another form may be lower in them. Each value is for the lowest structure found in which the adsorbate stays whole, counted from the clean slab and the free adsorbate, and is negative for binding. A member that reacted in every start, or in effect in its lowest structure, is missing. Reactions weren't searched for and no barrier was calculated, so a member with no remark on a lower product may be only metastable too. Members can also differ in their cell, as each one's coverage shows, and unlike surfaces in their slab's thickness and in how fully they're ended. The methods beyond DFT are single points on r²SCAN+rVV10's structures. The RPA takes the whole slab and PBEsol's orbitals, and rSE adds renormalised single excitations. A CCSD(T)-corrected value is RPA+rSE's on the slab, or failing that r²SCAN+rVV10's, plus CCSD(T)'s difference from it on a capped cluster."], "members": [{"member": "H2O", "note": "0.7 per nm²; O bonded to the surface's Al at 1.93 Å; in RPA+rSE its class passed our check against measurements", "RPA+rSE": -1.36, "RPA": -1.28, "r²SCAN+rVV10": -1.43, "rev-vdW-DF2": -1.27, "RPBE-D3": -1.16, "HSE06-D3": -1.38, "ωB97M-V": -1.37}, {"member": "MeOH", "note": "0.7 per nm²; O bonded to the surface's Al at 1.90 Å; in RPA+rSE its class passed our check against measurements", "RPA+rSE": -1.59, "RPA": -1.49, "r²SCAN+rVV10": -1.62, "rev-vdW-DF2": -1.46, "RPBE-D3": -1.37, "HSE06-D3": -1.6, "ωB97M-V": -1.61}, {"member": "EtOH", "note": "0.7 per nm²; O bonded to the surface's Al at 1.90 Å; in RPA+rSE its class passed our check against measurements", "RPA+rSE": -1.7, "RPA": -1.58, "r²SCAN+rVV10": -1.76, "rev-vdW-DF2": -1.59, "RPBE-D3": -1.53, "HSE06-D3": -1.76, "ωB97M-V": -1.76}], "agreement": {"margin": 0.05, "all methods": {"on_each_member's_sign": {"agree": 3, "disagree": 0}, "on_each_pair's_order": {"agree": 3, "disagree": 0}}, "RPA against RPA+rSE": {"on_each_member's_sign": {"agree": 3, "disagree": 0}, "on_each_pair's_order": {"agree": 3, "disagree": 0}, "mean_difference": 0.1, "mean_absolute_difference_as_percent_of_the_mean_size": 6.5, "mean_absolute_difference_in_changes_between_members_as_percent_of_their_mean_size": 11.8}, "r²SCAN+rVV10 against RPA+rSE": {"on_each_member's_sign": {"agree": 3, "disagree": 0}, "on_each_pair's_order": {"agree": 3, "disagree": 0}, "mean_difference": -0.0533, "mean_absolute_difference_as_percent_of_the_mean_size": 3.4, "mean_absolute_difference_in_changes_between_members_as_percent_of_their_mean_size": 11.8}, "rev-vdW-DF2 against RPA+rSE": {"on_each_member's_sign": {"agree": 3, "disagree": 0}, "on_each_pair's_order": {"agree": 3, "disagree": 0}, "mean_difference": 0.11, "mean_absolute_difference_as_percent_of_the_mean_size": 7.1, "mean_absolute_difference_in_changes_between_members_as_percent_of_their_mean_size": 11.8}, "RPBE-D3 against RPA+rSE": {"on_each_member's_sign": {"agree": 3, "disagree": 0}, "on_each_pair's_order": {"agree": 3, "disagree": 0}, "mean_difference": 0.197, "mean_absolute_difference_as_percent_of_the_mean_size": 12.7, "mean_absolute_difference_in_changes_between_members_as_percent_of_their_mean_size": 14.7}, "HSE06-D3 against RPA+rSE": {"on_each_member's_sign": {"agree": 3, "disagree": 0}, "on_each_pair's_order": {"agree": 3, "disagree": 0}, "mean_difference": -0.03, "mean_absolute_difference_as_percent_of_the_mean_size": 1.9, "mean_absolute_difference_in_changes_between_members_as_percent_of_their_mean_size": 14.7}, "ωB97M-V against RPA+rSE": {"on_each_member's_sign": {"agree": 3, "disagree": 0}, "on_each_pair's_order": {"agree": 3, "disagree": 0}, "mean_difference": -0.03, "mean_absolute_difference_as_percent_of_the_mean_size": 1.9, "mean_absolute_difference_in_changes_between_members_as_percent_of_their_mean_size": 14.7}}}]}